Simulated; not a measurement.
{"formula": "BiScS2", "space_group": "C2/c", "property": "band gap", "method": {"name": "HSE06, without phonons or spin–orbit coupling, but for the values that name the coupling", "program": "dft", "known_error": "In our tests HSE06 closed several narrow gaps, of up to 0.3 eV, and an optical one of 0.75 eV. A zero can also be false where the real crystal has a lower symmetry."}, "notes": ["The calculation keeps the crystal's symmetry, so it could miss a gap that needs orbitals or charges to order, or atoms to pair."], "structure": {"cell": {"a": 16.908, "b": 3.656, "c": 6.368, "beta": 97.27}, "sites": [["Bi", "4e", 0, 0.1845, 0.25], ["Sc", "4c", 0.25, 0.25, 0], ["S", "8f", 0.1648, 0.247, 0.304]], "relaxed_in": "r²SCAN+rVV10", "starting_structure": "a calculated one from the Alexandria database"}, "values": {"band_gap_eV": 0.0, "band_gap_with_spin_orbit_eV": 0.0}, "ground_state": {"method": "r²SCAN+rVV10", "program": "dft", "energy_above_hull_meV_per_atom": 42, "band_gap_eV": 0.0, "band_gap_with_spin_orbit_eV": 0.0, "magnetic_order": "none"}, "notes_on_the_results": {"notes": ["When HSE06 is made self-consistent with spin–orbit coupling, there is still no gap."]}, "run_times": {"this_property": ["HSE06 single point with band energies (8 atoms, 100 k-points, bands at 7 k-points): 2.4 min on 16 vCPUs (AMD EPYC).", "r²SCAN+SOC single point with band energies (8 atoms, 144 k-points, with a search for the band edges over many further k-points): 14 s on 16 vCPUs (AMD EPYC).", "HSE06+SOC single point with band energies (8 atoms, 100 k-points, bands at 4 k-points): 29 min on 16 vCPUs (AMD EPYC).", "r²SCAN single point (8 atoms, 60 k-points): 11 s on 4 vCPUs (Intel Xeon).", "r²SCAN single point (8 atoms, 540 k-points): 9 s on 16 vCPUs (AMD EPYC).", "r²SCAN single point with band energies (8 atoms, 240 k-points, bands at 333 k-points): 13 s on 16 vCPUs (AMD EPYC).", "Together these used 8.7 vCPU-hours."]}}